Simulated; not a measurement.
{"material": "amorphous SiO₂/largely crystalline HfO₂ with an oxide layer of 75% Ti and 25% Ho", "family": "dipole layers between amorphous silica and largely crystalline hafnia", "design": {"dopant": "Ho", "codopant": "Ti", "share": 75}, "added_cations_1e14_per_cm2": {"Ho": 1.81, "Ti": 5.44}, "method": "Learned potentials made this structure. NEP89 quenched the two films, and PET-MAD relaxed them, and then, with every mass set to 25 u, melted the middle of the stack at 5000 K, held it at 3200 K for 4.5 ps, cooled it to 1400 K in 9 ps and then to 100 K, and relaxed it. r²SCAN in our DFT code at 500 eV (PAW, Γ point, dipole correction) then relaxed it for up to 12 steps, towards 0.12 eV/Å. Atoms tagged 0 stayed where the potentials put them, and those tagged 2 moved as one body. The undoped stacks' and crystalline oxides' values were calculated beforehand in our DFT code, with the same PAW files. A threshold shift is the vacuum step of a blank, which is the same stack with a layer of HfO₂, less this stack's. The learned potential is poor for open 4f shells, so it melted Y in place of Ho, and only the DFT relaxation tells the two apart. There Ho is trivalent, with its 4f electrons held in the core, so their levels are left out of the gap.", "check_against_measurements": "This method missed its check: for six elements, differences between mean shifts were 0.32 V off, where 0.25 was allowed and predicting no change gives 0.44. That supports a large change's direction, and not its size. The other quantities are unchecked. No measured shift was compared for Ho. Measured with Ti alone, in other stacks: about +0.25 V for 1 nm of its oxide (Maeng et al., Applied Physics Letters 96, 082905, 2010).", "limits": "There is no silicon channel, gate metal or fixed charge, and the layer was put at the interface by hand. The potentials have no explicit long-range electrostatics. PET-MAD's energies favour large dipoles more than r²SCAN's do, so it probably exaggerates differences between layers. The slab's free faces can set its gap. The melt's height is fixed by an assumed volume for each oxide, which the added thickness mostly repeats.", "note": "This is one small glass. Its step scatters from glass to glass by 0.6 to 1.2 V, depending on the layer, so only the mean of many is a prediction. A state's shares are as our DFT code divides it among the atoms, and another division would give other shares.", "caution": "Some of these results are doubtful; see the notes after them.", "zero_of_the_shifts": "The blank only adds HfO₂ to HfO₂, which should shift nothing, yet its vacuum step lies 0.26 ± 0.05 V from that of the stack with no layer, for an unknown cause. So the zero of these shifts is unsure by about that much, and those from the blank were mostly more negative than the measured ones. This layer's mean shift is negative from the blank and positive from the stack with no layer, so the calculation doesn't show which way it moves a threshold.", "threshold_shift_of_all_cells_V": {"mean": -0.212, "standard_error": 0.063, "cells": 127, "mean_from_the_stack_with_no_layer": 0.057}, "r2SCAN": {"vacuum_step_hafnia_less_silica_eV": -0.386, "slab_gap_eV": 2.323, "highest_filled_state_shares": {"Si": 0.0, "O": 0.94, "Hf": 0.06, "Ti": 0.0, "Ho": 0.0}, "lowest_empty_state_shares": {"Si": 0.0, "O": 0.18, "Hf": 0.03, "Ti": 0.79, "Ho": 0.0}, "threshold_shift_V": -1.215, "largest_force_left_eV_per_angstrom": 0.105, "dopants": {"Ho": {"effective_coordination_number": 4.94, "oxygen_bond_angstrom": 2.195, "share_of_its_oxygens_on_Si": 0.36, "share_of_its_oxygens_on_Hf": 0.64}, "Ti": {"effective_coordination_number": 4.33, "oxygen_bond_angstrom": 1.869, "share_of_its_oxygens_on_Si": 0.27, "share_of_its_oxygens_on_Hf": 0.69}}, "Si_O_Si_bridges": 42, "oxygens_on_one_Si": 12, "O_O_bonds": 0}, "structure_from_the_learned_potentials": {"cell_angstrom": [10.5, 10.5, 29.0], "elements": "Si Si Si Si O Si O O O O O O O O Si O Si O O O O Si Si O Si O Si Si O Si O Si O O Si O O Si Si O Si O O O Si O Si O O O O O O O O Si O O O Si O O O O O O Si O O O Si O O O O Hf Hf Hf O O Hf O Hf O Hf O O Hf O O Hf Hf O O Hf Hf O O Hf Hf O O O O Hf O O Hf O Hf O O Hf O O O O O O O Hf O O O O Hf Hf O O O O O Hf Hf O O O O O O O O Hf Hf Ti O O O O O O Ho O O O O O Ho O Ti Ti Ti O O Ti O Ti", "tags": "10110101010010101001100110010000001010010001110011011111001011010101111012222222211112211112212111111122111221212121221211121121221112221212222211111111111111111111111", "positions_angstrom": [[7.31, 9.766, 13.694], [0.029, 0.477, 6.274], [6.442, 2.658, 11.855], [1.212, 1.089, 9.872], [0.359, 4.674, 5.635], [9.188, 2.681, 11.053], [9.82, 3.483, 7.657], [7.938, 1.998, 11.803], [0.684, 6.24, 7.844], [7.164, 10.289, 12.18], [0.181, 1.954, 5.622], [3.672, 9.9, 7.926], [10.256, 7.602, 9.944], [10.15, 7.222, 5.646], [4.73, 3.836, 9.602], [7.643, 7.976, 5.724], [10.287, 6.191, 9.148], [6.54, 6.491, 7.522], [8.519, 3.264, 5.354], [5.954, 9.945, 9.898], [1.225, 8.98, 15.727], [5.299, 6.483, 8.534], [2.772, 0.63, 7.325], [0.764, 6.958, 18.03], [7.342, 9.625, 10.735], [7.267, 3.893, 7.576], [9.726, 9.904, 8.795], [3.054, 4.43, 12.142], [4.418, 3.445, 8.025], [9.18, 8.419, 6.15], [9.658, 9.838, 5.474], [4.358, 3.107, 6.455], [4.987, 6.878, 5.443], [2.139, 1.494, 8.553], [0.131, 5.094, 11.768], [1.559, 10.446, 6.482], [4.689, 7.052, 14.649], [0.732, 6.16, 6.214], [6.57, 6.749, 5.933], [5.0, 7.848, 9.276], [3.713, 6.039, 6.106], [9.44, 8.628, 7.769], [3.912, 6.239, 7.71], [5.67, 2.783, 10.408], [4.454, 9.374, 9.387], [3.918, 5.718, 12.743], [8.556, 4.02, 8.531], [9.779, 0.637, 7.718], [5.527, 1.796, 12.887], [2.824, 8.112, 13.125], [2.232, 6.563, 5.713], [10.365, 1.951, 10.236], [5.497, 5.297, 9.63], [8.08, 8.164, 11.231], [8.285, 3.365, 9.915], [9.743, 7.895, 11.466], [7.074, 5.351, 5.283], [8.817, 5.601, 8.854], [0.482, 1.147, 15.627], [9.993, 3.36, 6.046], [0.455, 5.138, 10.184], [1.987, 1.05, 11.264], [3.708, 4.437, 5.758], [0.661, 10.063, 9.536], [3.584, 1.677, 6.366], [1.574, 4.98, 12.433], [7.146, 3.866, 5.952], [3.431, 4.082, 10.599], [3.421, 9.414, 10.614], [8.517, 10.212, 9.804], [3.253, 6.805, 13.919], [5.812, 2.971, 5.721], [0.257, 8.976, 12.11], [0.691, 6.546, 23.664], [7.694, 6.546, 23.657], [4.194, 10.427, 22.186], [5.943, 2.592, 23.287], [7.693, 10.429, 22.188], [5.943, 4.062, 21.894], [9.445, 6.591, 21.701], [9.442, 2.591, 23.294], [9.211, 5.245, 17.838], [2.205, 9.755, 12.157], [6.221, 10.374, 14.749], [0.817, 9.097, 18.48], [5.944, 6.59, 21.701], [9.444, 4.062, 21.903], [0.879, 5.749, 16.352], [0.236, 4.008, 15.818], [2.692, 8.207, 19.008], [2.238, 0.282, 15.773], [7.694, 5.177, 22.184], [7.689, 3.739, 23.714], [5.685, 2.923, 18.233], [0.694, 5.179, 22.19], [4.04, 3.455, 17.271], [4.11, 0.307, 19.971], [0.744, 5.4, 20.072], [7.767, 6.202, 16.571], [4.244, 9.512, 18.252], [8.996, 2.332, 17.505], [7.646, 2.593, 19.897], [2.44, 1.342, 21.704], [2.442, 9.315, 21.903], [7.757, 3.754, 18.371], [0.93, 0.109, 19.944], [9.662, 7.033, 15.761], [0.691, 10.429, 22.19], [5.945, 1.339, 21.704], [9.538, 6.475, 19.502], [2.439, 6.593, 21.706], [9.791, 3.764, 12.097], [4.193, 5.178, 22.185], [5.885, 0.162, 17.988], [4.195, 6.544, 23.66], [2.919, 2.629, 18.767], [9.442, 9.314, 21.898], [4.194, 3.737, 23.712], [9.881, 8.431, 19.595], [5.944, 9.311, 21.897], [6.169, 1.381, 19.644], [9.65, 9.547, 17.199], [7.253, 5.692, 14.575], [0.692, 1.297, 23.665], [7.614, 4.122, 16.32], [2.422, 6.211, 19.332], [2.443, 2.591, 23.29], [7.859, 7.253, 18.501], [7.692, 8.988, 23.714], [0.69, 8.989, 23.715], [7.756, 5.296, 20.052], [3.261, 3.198, 13.158], [6.058, 6.415, 19.505], [2.442, 7.842, 23.291], [4.194, 8.986, 23.714], [0.693, 3.739, 23.717], [5.488, 8.222, 19.042], [7.693, 1.296, 23.663], [2.372, 0.104, 17.902], [4.192, 1.295, 23.659], [2.443, 4.064, 21.901], [9.442, 1.342, 21.707], [5.943, 7.84, 23.287], [9.442, 7.84, 23.287], [4.215, 2.048, 14.117], [2.998, 0.407, 13.851], [5.259, 3.32, 15.199], [7.492, 10.443, 20.086], [3.363, 2.006, 16.006], [2.142, 6.197, 14.896], [2.687, 5.108, 17.524], [7.691, 9.365, 18.295], [6.581, 4.109, 12.612], [6.79, 8.109, 16.363], [6.172, 5.452, 17.758], [4.027, 9.351, 16.227], [9.806, 6.431, 12.233], [6.189, 6.309, 12.893], [8.813, 9.648, 14.29], [2.452, 1.161, 19.676], [9.712, 2.482, 15.884], [5.514, 8.685, 15.276], [8.364, 2.496, 14.566], [6.617, 8.279, 13.61], [7.04, 3.739, 14.666], [4.234, 5.531, 19.949], [9.94, 8.866, 15.551]]}, "structure_after_r2SCAN": {"cell_angstrom": [10.5, 10.5, 29.0], "elements": "Si Si Si Si O Si O O O O O O O O Si O Si O O O O Si Si O Si O Si Si O Si O Si O O Si O O Si Si O Si O O O Si O Si O O O O O O O O Si O O O Si O O O O O O Si O O O Si O O O O Hf Hf Hf O O Hf O Hf O Hf O O Hf O O Hf Hf O O Hf Hf O O Hf Hf O O O O Hf O O Hf O Hf O O Hf O O O O O O O Hf O O O O Hf Hf O O O O O Hf Hf O O O O O O O O Hf Hf Ti O O O O O O Ho O O O O O Ho O Ti Ti Ti O O Ti O Ti", "tags": "10110101010010101001100110010000001010010001110011011111001011010101111012222222211112211112212111111122111221212121221211121121221112221212222211111111111111111111111", "positions_angstrom": [[7.293, 9.41, 13.651], [0.029, 0.477, 6.274], [6.352, 2.408, 11.755], [1.223, 1.047, 9.882], [0.359, 4.674, 5.635], [9.116, 2.571, 11.009], [9.82, 3.483, 7.657], [7.857, 1.784, 11.627], [0.684, 6.24, 7.844], [7.182, 10.085, 12.204], [0.181, 1.954, 5.622], [3.672, 9.9, 7.926], [10.345, 7.531, 9.947], [10.15, 7.222, 5.646], [4.703, 3.789, 9.592], [7.643, 7.976, 5.724], [10.309, 6.132, 9.156], [6.54, 6.491, 7.522], [8.519, 3.264, 5.354], [5.966, 9.937, 9.906], [1.184, 8.562, 15.657], [5.299, 6.483, 8.534], [2.772, 0.63, 7.325], [0.726, 6.431, 17.943], [7.36, 9.54, 10.711], [7.267, 3.893, 7.576], [9.726, 9.904, 8.795], [2.962, 4.168, 12.115], [4.418, 3.445, 8.025], [9.18, 8.419, 6.15], [9.658, 9.838, 5.474], [4.358, 3.107, 6.455], [4.987, 6.878, 5.443], [2.139, 1.494, 8.553], [0.05, 4.951, 11.746], [1.559, 10.446, 6.482], [4.6, 6.762, 14.549], [0.732, 6.16, 6.214], [6.57, 6.749, 5.933], [5.042, 7.854, 9.253], [3.713, 6.039, 6.106], [9.44, 8.628, 7.769], [3.912, 6.239, 7.71], [5.622, 2.663, 10.311], [4.473, 9.363, 9.377], [3.808, 5.464, 12.685], [8.556, 4.02, 8.531], [9.779, 0.637, 7.718], [5.438, 1.498, 12.751], [2.692, 7.841, 13.025], [2.232, 6.563, 5.713], [10.373, 1.908, 10.252], [5.439, 5.274, 9.641], [8.116, 8.073, 11.106], [8.261, 3.32, 9.88], [9.742, 7.806, 11.434], [7.074, 5.351, 5.283], [8.817, 5.601, 8.854], [0.437, 0.737, 15.472], [9.993, 3.36, 6.046], [0.41, 5.014, 10.165], [1.988, 0.929, 11.271], [3.708, 4.437, 5.758], [0.671, 10.03, 9.507], [3.584, 1.677, 6.366], [1.47, 4.665, 12.411], [7.146, 3.866, 5.952], [3.378, 3.918, 10.565], [3.435, 9.326, 10.591], [8.517, 10.196, 9.797], [3.141, 6.553, 13.846], [5.812, 2.971, 5.721], [0.215, 8.909, 12.092], [0.648, 5.94, 23.541], [7.652, 5.94, 23.534], [4.151, 9.821, 22.063], [5.901, 1.986, 23.164], [7.651, 9.823, 22.065], [5.901, 3.456, 21.771], [9.403, 5.985, 21.578], [9.4, 1.985, 23.17], [9.19, 4.719, 17.74], [2.177, 9.582, 12.107], [6.244, 10.014, 14.744], [0.76, 8.564, 18.371], [5.902, 5.984, 21.578], [9.402, 3.457, 21.779], [0.851, 5.253, 16.262], [0.175, 3.556, 15.64], [2.641, 7.68, 18.895], [2.18, -0.116, 15.709], [7.652, 4.571, 22.06], [7.647, 3.133, 23.591], [5.697, 2.359, 18.106], [0.651, 4.573, 22.066], [4.044, 3.002, 17.216], [4.052, -0.251, 19.852], [0.705, 4.829, 19.946], [7.739, 5.707, 16.496], [4.184, 8.974, 18.164], [8.975, 1.793, 17.342], [7.644, 2.003, 19.756], [2.398, 0.737, 21.581], [2.4, 8.709, 21.78], [7.74, 3.178, 18.245], [0.9, -0.459, 19.837], [9.632, 6.53, 15.683], [0.649, 9.823, 22.066], [5.903, 0.734, 21.58], [9.501, 5.919, 19.406], [2.397, 5.988, 21.582], [9.608, 3.686, 12.082], [4.151, 4.572, 22.062], [5.843, -0.4, 17.882], [4.153, 5.938, 23.536], [2.933, 2.104, 18.684], [9.4, 8.708, 21.774], [4.152, 3.131, 23.589], [9.839, 7.874, 19.477], [5.902, 8.706, 21.774], [6.147, 0.816, 19.533], [9.58, 9.01, 17.106], [7.128, 5.288, 14.54], [0.65, 0.691, 23.541], [7.688, 3.64, 16.173], [2.373, 5.681, 19.241], [2.401, 1.985, 23.166], [7.793, 6.699, 18.421], [7.649, 8.382, 23.591], [0.648, 8.383, 23.592], [7.707, 4.71, 19.92], [3.214, 2.938, 13.123], [6.005, 5.837, 19.384], [2.4, 7.236, 23.168], [4.152, 8.38, 23.59], [0.651, 3.134, 23.594], [5.418, 7.632, 18.871], [7.651, 0.691, 23.54], [2.309, -0.387, 17.794], [4.15, 0.689, 23.535], [2.401, 3.458, 21.777], [9.4, 0.736, 21.584], [5.901, 7.234, 23.164], [9.4, 7.235, 23.164], [4.146, 1.722, 14.035], [2.974, 0.087, 13.783], [5.231, 2.904, 15.139], [7.441, 9.856, 19.967], [3.316, 1.609, 15.924], [2.069, 5.878, 14.824], [2.63, 4.606, 17.411], [7.629, 8.798, 18.178], [6.489, 3.819, 12.558], [6.781, 7.639, 16.249], [6.107, 4.893, 17.618], [3.982, 8.934, 16.125], [9.825, 6.344, 12.208], [6.04, 5.969, 12.912], [8.788, 9.181, 14.221], [2.397, 0.634, 19.576], [9.629, 2.041, 15.707], [5.501, 8.338, 15.223], [8.274, 2.033, 14.376], [6.541, 7.96, 13.48], [6.991, 3.316, 14.556], [4.183, 4.937, 19.806], [9.907, 8.36, 15.46]]}, "notes_on_the_results": {"known_limit": "Where our DFT code holds a lanthanide's 4f shell in the core, it uses pslibrary's PAW files with an added f projector. That projector was set by agreement with VASP, so a repeat in VASP isn't wholly independent. "}, "run_times": ["melt and quench of 2 cells with the learned potential PET-MAD, 64 runs (167 atoms): 1,998 to 6,622 s each on 4 vCPUs (AMD EPYC, Intel Xeon).", "r²SCAN relaxation in our DFT code, 128 runs (167 atoms): 124 to 1,223 s each on 16 vCPUs (AMD EPYC, Intel Xeon).", "HSE06 single point in our DFT code, 4 runs (167 atoms): 518 to 1,206 s each on 16 vCPUs (AMD EPYC, Intel Xeon)."]}